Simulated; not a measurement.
{"formula": "Ba5Ag2Au", "space_group": "C2/c", "property": "electric field gradients and quadrupole couplings", "method": {"name": "r²SCAN", "program": "dft", "known_error": "In our tests on 74 crystals, 83 quadrupole couplings of various elements lay typically 10% from the measured ones, and within 25% four times in five, though small ones can be far off."}, "notes": ["The gradients are for atoms at rest. Vzz is the tensor's principal value of largest size. A coupling is the size of eQVzz/h, for the isotope's tabulated quadrupole moment Q (Stone, IAEA, INDC(NDS)-0833, 2021). A site's number counts its element's sites in the structure's order. The gradients are calculated with harder PAW data than usual, which can change the gradients at elements other than Au by about a tenth.", "Spin–orbit coupling is left out, which can move the gradients at and beside Au. In our tests it moved some heavy elements' by next to nothing, and Bi's in Bi₂Se₃ by over half."], "caution": "Some of these results are doubtful; see the notes after them.", "values": {"sites": {"Ba1": {"Vzz_1e21_V_per_m2": 5.45, "asymmetry": 0.67, "isotope": "137Ba", "quadrupole_coupling_size_MHz": 31.1, "highest_NQR_line_MHz": 16.7}, "Ba2": {"Vzz_1e21_V_per_m2": -2.75, "asymmetry": 0.98, "isotope": "137Ba", "quadrupole_coupling_size_MHz": 15.7, "highest_NQR_line_MHz": 9.04}, "Ba3": {"Vzz_1e21_V_per_m2": -5.91, "asymmetry": 0.55, "isotope": "137Ba", "quadrupole_coupling_size_MHz": 33.7, "highest_NQR_line_MHz": 17.7}, "Ag": {"Vzz_1e21_V_per_m2": -3.67, "asymmetry": 0.79}}}, "structure": {"cell": {"a": 19.759, "b": 8.085, "c": 8.874, "beta": 96.93}, "sites": [["Ba", "4e", 0, 0.0686, 0.25], ["Ba", "8f", 0.094, 0.3978, 0.92], ["Ba", "8f", 0.2112, 0.0793, 0.3116], ["Ag", "8f", 0.1003, 0.2057, 0.5747], ["Au", "4c", 0.25, 0.25, 0]], "relaxed_in": "r²SCAN", "starting_structure": "a calculated one from the Alexandria database"}, "ground_state": {"method": "r²SCAN", "program": "dft", "energy_above_hull_meV_per_atom": 31, "magnetic_order": "none"}, "notes_on_the_results": {"notes": ["By Löwdin's projections, Au's d orbitals hold 9.69 electrons, and dxy + dx²−y² − (dxz + dyz)/2 − dz² is +0.01, with z along the axis of Vzz. These counts move charge from anions to cations, so they compare only between sites with like neighbours, and to about 0.03 electron. A positive imbalance makes Vzz more positive, but uneven p orbitals, which aren't counted, often outweigh it.", "At Ba1, Ba2, Ba3 and Ag, a coarser mesh of k-points may change the gradient by up to a quarter, or by 0.04 × 10²¹ V/m² where it is small.", "Where the asymmetry is near 1, Vzz's sign and axis say little."]}, "run_times": {"this_property": ["r²SCAN single point with electric field gradients, 2 runs (16 atoms, 800 eV cutoff): 88 s (144 k-points) and 2.1 min (288 k-points) on 16 vCPUs (Intel Xeon).", "r²SCAN single point (16 atoms, 144 k-points): 34 s on 16 vCPUs (Intel Xeon).", "Together these used 66 vCPU-minutes."]}}